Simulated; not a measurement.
{"formula": "Ag5Os2Cl12", "space_group": "P-1", "property": "electric field gradients and quadrupole couplings", "method": {"name": "r²SCAN+rVV10", "program": "dft", "known_error": "These runs use's own PAW data, which differ from the ground state's."}, "notes": ["The gradients are for atoms at rest. Vzz is the tensor's principal value of largest size. A coupling is the size of eQVzz/h, for the isotope's tabulated quadrupole moment Q (Stone, IAEA, INDC(NDS)-0833, 2021). A site's number counts its element's sites in the structure's order.", "Spin–orbit coupling is left out, which can move the gradients at and beside Os. In our tests it moved some heavy elements' by next to nothing, and Bi's in Bi₂Se₃ by over half.", "We haven't compared a gradient at Os with measurement, so the known error doesn't cover it."], "caution": "The crystal's structure or ground state is in some doubt; see the notes after the results.", "structure": {"cell": {"a": 7.59, "b": 7.321, "c": 9.122, "alpha": 109.98, "beta": 105.77, "gamma": 90.61}, "sites": [["Ag", "1a", 0, 0, 0], ["Ag", "2i", 0.0425, 0.5643, 0.2115], ["Ag", "2i", 0.4328, 0.6459, 0.9205], ["Os", "2i", 0.387, 0.9894, 0.5535], ["Cl", "2i", 0.1278, 0.7501, 0.8102], ["Cl", "2i", 0.1268, -0.057, 0.3385], ["Cl", "2i", 0.3361, 0.6624, 0.4982], ["Cl", "2i", 0.2321, 0.363, 0.0228], ["Cl", "2i", 0.3196, 0.3045, 0.6478], ["Cl", "2i", 0.5392, 1.0194, 0.8148]], "relaxed_in": "r²SCAN+rVV10", "starting_structure": "a calculated one from the Alexandria database"}, "values": {"sites": {"Ag1": {"Vzz_1e21_V_per_m2": -14.0, "asymmetry": 0.32}, "Ag2": {"Vzz_1e21_V_per_m2": -6.12, "asymmetry": 0.61}, "Ag3": {"Vzz_1e21_V_per_m2": -9.54, "asymmetry": 0.25}, "Os": {"Vzz_1e21_V_per_m2": 78.3, "asymmetry": 0.1, "Vzz_axis": "towards a neighbouring Os", "isotope": "189Os", "quadrupole_coupling_size_MHz": 1628, "highest_NQR_line_MHz": 815}, "Cl1": {"Vzz_1e21_V_per_m2": 7.51, "asymmetry": 0.55, "isotope": "35Cl", "quadrupole_coupling_size_MHz": 14.8, "highest_NQR_line_MHz": 7.79}, "Cl2": {"Vzz_1e21_V_per_m2": 18.7, "asymmetry": 0.2, "isotope": "35Cl", "quadrupole_coupling_size_MHz": 36.9, "highest_NQR_line_MHz": 18.6}, "Cl3": {"Vzz_1e21_V_per_m2": 19.4, "asymmetry": 0.28, "isotope": "35Cl", "quadrupole_coupling_size_MHz": 38.3, "highest_NQR_line_MHz": 19.4}, "Cl4": {"Vzz_1e21_V_per_m2": 11.3, "asymmetry": 0.11, "isotope": "35Cl", "quadrupole_coupling_size_MHz": 22.2, "highest_NQR_line_MHz": 11.1}, "Cl5": {"Vzz_1e21_V_per_m2": 19.5, "asymmetry": 0.32, "isotope": "35Cl", "quadrupole_coupling_size_MHz": 38.4, "highest_NQR_line_MHz": 19.5}, "Cl6": {"Vzz_1e21_V_per_m2": 18.3, "asymmetry": 0.2, "isotope": "35Cl", "quadrupole_coupling_size_MHz": 36.1, "highest_NQR_line_MHz": 18.2}}}, "ground_state": {"method": "r²SCAN+rVV10", "program": "dft", "energy_above_hull_meV_per_atom": 58, "magnetic_order": "none"}, "notes_on_the_results": {"notes": ["By Löwdin's projections in the DFT code, Os's d orbitals hold 6.46 electrons, and dxy + dx²−y² − (dxz + dyz)/2 − dz² is +0.31, with z along the axis of Vzz. These counts move charge from anions to cations, so they compare only between sites with like neighbours, and to about 0.03 electron. A positive imbalance makes Vzz more positive, but uneven p orbitals, which aren't counted, often outweigh it.", "At Ag1, Ag2, Ag3, Cl1, Cl2, Cl3, Cl4, Cl5 and Cl6, a coarser mesh of k-points may change the gradient by up to a quarter, or by 0.04 × 10²¹ V/m² where it is small.", "The remaining notes are on the crystal's structure and ground state.", "The crystal's relaxation moved far from the starting structure.", "In our runs, under 1% of the halogen-rich crystals that began from a measured structure were metals without moments. So the real crystal may distort, split its valences or take moments, and have a gap, though HSE06 seldom opened one in such a metal's own structure."]}, "run_times": {"this_property": ["r²SCAN+rVV10 single point with electric field gradients (19 atoms, 432 k-points): 91 s on 16 vCPUs (Intel Xeon).", "r²SCAN+rVV10 single point with electric field gradients on a coarser k-mesh as a check (19 atoms, 245 k-points): 56 s on 16 vCPUs (Intel Xeon).", "r²SCAN+rVV10 single point (19 atoms, 245 k-points): 77 s on 16 vCPUs (Intel Xeon).", "Together these used 60 vCPU-minutes."]}}